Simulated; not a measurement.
{"formula": "CuHgMnSnSe4", "space_group": "I-4", "property": "band gap", "method": {"name": "HSE06, without phonons or spin–orbit coupling, but for the values that name the coupling", "program": "dft", "known_error": "In our tests on 44 magnetic insulators of 3d metals, HSE06 missed the measured gap, mostly an edge of absorption, by 0.7 eV on average, and was usually too wide."}, "notes": ["Whether the gap is direct is judged in the zone of the magnetic cell, which is twice as large as the crystal's primitive cell and folds its bands.", "HSE06 can hold up moments and open a false gap in a compound that is really a metal, as many with one d electron or a mixed valence are.", "That is with the moments along c, and is only an estimate, since a magnet's band edges may be other states in the two methods.", "The remaining notes are on the crystal's structure and ground state.", "r²SCAN+rVV10 can choose the wrong magnetic order, or give one to a crystal that really has none."], "caution": "The crystal's structure or ground state is in some doubt; see the notes after the results.", "values": {"band_gap_eV": 0.44, "gap_type": "indirect", "least_direct_gap_eV": 0.51, "band_gap_with_spin_orbit_eV": 0.41}, "structure": {"cell": {"a": 5.919, "c": 11.927}, "sites": [["Cu", "2a", 0, 0, 0], ["Hg", "2c", 0, 0.5, 0.25], ["Mn", "2d", 0, 0.5, 0.75], ["Sn", "2b", 0, 0, 0.5], ["Se", "8g", 0.2137, 0.2385, 0.8771]], "relaxed_in": "r²SCAN+rVV10", "starting_structure": "a calculated one from the Open Quantum Materials Database"}, "ground_state": {"method": "r²SCAN+rVV10", "program": "dft", "energy_above_hull_meV_per_atom": 90, "band_gap_eV": 0.14, "band_gap_with_spin_orbit_eV": 0.11, "magnetic_order": "antiferromagnetic"}, "notes_on_the_results": {"notes": ["The gap with spin–orbit coupling is HSE06's, less the 0.03 eV that the coupling takes from the gap in r²SCAN+rVV10 on this structure.", "The coupling changes the ground state's gap by at most a third, and on average narrows its direct gaps by under a third of the least one, so the bands are taken not to be inverted by it.", "The remaining notes are on the crystal's structure and ground state.", "A non-collinear magnetic order, of which none was calculated, is likely to be lower.", "In its magnetic order, a distortion strains the crystal by up to 1.5% and shifts atoms by up to 0.08 Å, which is averaged out in the structure that is given.", "The ground state's band edges weren't searched for again with spin–orbit coupling, so its gap with that may be too wide.", "Calculated moments can open a gap as narrow as this crystal's in one that is really a metal, as r²SCAN's do in TaSe₂, though a real gap may also be wider."]}, "run_times": {"this_property": ["HSE06 single point with band energies, 3 runs (16 atoms, 18 k-points, spin-polarised): from 1.8 min (bands at 7 k-points) to 3.9 min (bands at 12 k-points) on 16 vCPUs (Intel Xeon), summing to 9.1 min.", "PBEsol+U single point, 2 runs (16 atoms, 8 k-points, spin-polarised): 23 to 28 s each on 4 vCPUs (Intel Xeon).", "PBEsol+U search for the lowest filling of the orbitals (16 atoms, 8 k-points, spin-polarised, light settings): 66 s on 4 vCPUs (Intel Xeon).", "Together these used 2.6 vCPU-hours."]}}